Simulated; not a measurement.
{"formula": "FeTiTe", "space_group": "F-43m", "property": "piezoelectric response", "method": {"name": "r²SCAN, from the Berry phases and stresses of strained cells, the Born charges and the vibrations at Γ, at 0 K", "program": "dft", "known_error": "In our tests of r²SCAN on three crystals like wurtzite, d₃₃ was 2 to 20% from the measured one, and a soft crystal's coefficients, or those whose electrons' and atoms' parts largely cancel, can be much further off."}, "notes": ["The coefficients are the independent ones of one domain, in Voigt's notation, with x along a and y in the plane of a and b. e is for a held strain, and d for a free crystal. Both change sign in the inverted crystal.", "The values leave out spin–orbit coupling.", "The remaining notes are on the crystal's structure and ground state.", "The gap in r²SCAN is typically 20 to 30% too narrow, by our tests.", "r²SCAN puts the magnetic metals Cr, Fe and Co too low in energy beside many of their compounds, so this crystal's energy above the hull may be too high."], "structure": {"cell": {"a": 5.844}, "sites": [["Fe", "4a", 0, 0, 0], ["Ti", "4c", 0.25, 0.25, 0.25], ["Te", "4d", 0.75, 0.75, 0.75]], "relaxed_in": "r²SCAN", "starting_structure": "a calculated one from the Materials Project"}, "values": {"largest_longitudinal_e_C_per_m2": 2.09, "largest_longitudinal_d_pC_per_N": 15.0, "largest_shear_d_pC_per_N": 26.0, "size_of_hydrostatic_d_pC_per_N": 0.0, "largest_longitudinal_g_mV_m_per_N": 41.7, "largest_thickness_coupling_k2_percent": 5.3, "largest_shear_thickness_coupling_k2_percent": 13.1, "largest_clamped_film_e31f_C_per_m2": 2.34, "largest_harvesting_figure_GPa": 16.3, "e_C_per_m2": {"e14": 1.81}, "d_pC_per_N": {"d14": 26.0}, "elastic_constants_GPa": {"C11": 302, "C12": 85.6, "C44": 69.6}}, "ground_state": {"method": "r²SCAN", "program": "dft", "energy_above_hull_meV_per_atom": 150, "magnetic_order": "none"}, "notes_on_the_results": {"notes": ["The longitudinal e is largest in size along [111], at +2.09 C/m². Of that, +0.51 comes from the electrons with the atoms held, and +1.58 from the atoms' shifts, to which the vibration at 268 cm⁻¹ (67% Fe and 28% Ti, by kinetic energy) gives +1.48.", "A plate's most nearly longitudinal thickness vibration has a coupling k² of up to 5.3%, with the plate's normal along [111]. Along it, the static permittivity with the cell held is 35.4, and the stiffness against stretching is 250 GPa. A shear thickness vibration's k² is up to 13.1%, with the normal along [110]. Its motion is along (x, y, z) = (0.00, 0.00, 1.00), with an e of 1.81 C/m² in size and a stiffness at zero field of 69.6 GPa. The static permittivity along that normal is 35.4.", "In a film that its substrate holds in the plane, the transverse coefficient e₃₁,f, which is the charge on its faces for a stretch in the plane, is up to 2.34 C/m² in size, with the film's normal along (x, y, z) = (0.41, 0.41, 0.82). With that normal, e₃₁,f is −2.34 C/m² for a stretch along (x, y, z) = (0.71, −0.71, 0.00), against −0.72 for one across that. Of the −2.34, −0.57 comes from the electrons with the atoms held, and −1.77 from the atoms' shifts, to which the vibration at 268 cm⁻¹ (67% Fe and 28% Ti, by kinetic energy) gives −1.65. The harvesting figure e₃₁,f²/ε is up to 16.3 GPa, with the normal along (x, y, z) = (0.41, 0.41, 0.81), where the film's relative permittivity is 37.9.", "In size, the largest longitudinal d is 15.0 pC/N, along [111]. The largest voltage coefficient g of a plate with electrodes on its faces, which is d over the free crystal's permittivity, both along its normal, is 41.7 mV m/N, along [111]. The largest shear coefficient of any cut is 26.0 pC/N in size, with the field along [001], and the shear in the plane normal to the field. The crystal isn't polar, so an equal pressure on all sides gives no polarisation."]}, "run_times": {"this_property": ["r²SCAN DFPT Γ-point phonons, permittivity and Born charges with their ground state (3 atoms, 7×7×7 k-mesh, further k-points of its own for the field's response): 13 s on 4 vCPUs (AMD EPYC).", "r²SCAN single point with Berry-phase polarisation, 3 runs (3 atoms, 8×8×8 k-mesh): 6 to 10 s each on 4 vCPUs (AMD EPYC), summing to 25 s.", "Together these used 2.5 vCPU-minutes."]}}